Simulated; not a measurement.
{"formula": "Bi3NbO7", "space_group": "P-1", "property": "surface energy and band edges", "of": {"face": "(0 0 1)", "terminations": ["half a plane of Bi, with O at 0.39 Å beneath it as cut", "half a plane of Bi, with O at 0.51 Å, Bi at 1.00 Å and O at 1.09 Å beneath it as cut"]}, "method": {"name": "r²SCAN on a slab, with HSE06 for the band edges that are marked so", "program": "dft", "known_error": "In our tests on ten faces, ionisation energies were on average 0.4 eV off in HSE06 and 0.8 in r²SCAN, and up to 1.1 and 1.7 too low (MgO), and seven faces' affinities 0.3 and 0.4 eV off on average, and up to 0.9 and 1.2; the surface energy is untested."}, "notes": ["The cut leaves half of one plane on each side, and a face that ends in a whole plane can have very different values.", "The slab's two sides differ, so its energy and stress are their means, and any pair of numbers is in the order of the terminations.", "The slab is bare and stoichiometric. A learned potential (PET-OMat) chose its cut and starting positions, from which r²SCAN relaxed it, with its middle held. A reconstruction may have been missed.", "The remaining notes are on the crystal's structure and ground state.", "With spin–orbit coupling a gap in r²SCAN is usually too narrow, so it needn't be nearer the real one than the gap without."], "caution": "Some of these results are doubtful; see the notes after them.", "structure": {"cell": {"a": 6.657, "b": 6.966, "c": 7.64, "alpha": 73.15, "beta": 88.9, "gamma": 75.6}, "sites": [["Bi", "2i", 0.2599, 0.4884, 0.3805], ["Bi", "2i", 0.2657, 0.5389, 0.8719], ["Bi", "2i", 0.4841, 0.0148, 0.7569], ["Nb", "1a", 0, 0, 0], ["Nb", "1b", 0, 0, 0.5], ["O", "2i", 0.0924, 0.9295, 0.7684], ["O", "2i", 0.1036, 0.6978, 0.1264], ["O", "2i", 0.0972, 0.697, 0.5278], ["O", "2i", 0.2752, 0.0392, 0.4337], ["O", "2i", 0.2753, 0.0501, 0.0331], ["O", "2i", 0.4736, 0.3819, 0.689], ["O", "2i", 0.4725, 0.3343, 0.1292]], "relaxed_in": "r²SCAN", "starting_structure": "a guess, made by putting other elements into another crystal's structure, and relaxing or resizing it with learned potentials", "slab": {"atoms": 132, "thickness_A": 21.9, "surface_cell": {"a": 6.66, "b": 13.93, "gamma": 75.6}}}, "values": {"mean_surface_energy_J_per_m2": 0.56, "ionisation_energy_eV": [6.7, 5.24], "electron_affinity_eV": [3.93, 2.47], "ionisation_energy_hse06_eV": [7.2, 5.69], "electron_affinity_hse06_eV": [3.69, 2.18], "mean_tensile_surface_stress_averaged_over_directions_N_per_m": -0.3, "outer_atoms_move_out_from_slab_middle_A": [{"Bi": -0.2}, {"Bi": -0.29}]}, "ground_state": {"method": "r²SCAN", "program": "dft", "energy_above_hull_meV_per_atom": 0, "magnetic_order": "none"}, "notes_on_the_results": {"notes": ["Relaxing forms new Bi–O bonds of 2.12 Å in place of severed ones.", "It moves O atoms by up to 2.0 Å, so the values are of a face that has rearranged, and may no longer end as it was cut.", "The cut breaks 12.2 Bi–O (2.16 to 2.68 Å) and 2.2 Nb–O (2.03 Å) bonds per nm², besides 4.5 Bi–O (2.80 to 3.01 Å) contacts, for the two new faces together.", "The values leave out spin–orbit coupling, which takes the crystal's gap from 2.77 to 2.51 eV, and can move both band edges.", "The remaining notes are on the crystal's structure and ground state.", "Without spin–orbit coupling, a wide gap in r²SCAN of an oxide of Bi is typically within about 10% of the measured edge of absorption."]}, "run_times": {"this_property": ["The learned potential PET-OMat, first guess at the structure, which DFT may not use (22 atoms): 11 s on 4 vCPUs (AMD EPYC).", "The learned potential PET-OMat, screening and relaxations of candidate slabs, 4 runs: from 3.0 min (at most 128 atoms, 1 face) to 7.5 min (at most 128 atoms, 15 faces) on 16 vCPUs, summing to 19 min.", "r²SCAN relaxation in a fixed cell, 6 runs (cell with vacuum): from 39 s (44 atoms, 9 k-points, 11 steps) to 3.0 min (132 atoms, 6 k-points, 10 steps) on 16 vCPUs, summing to 7.8 min.", "r²SCAN single point, 14 runs: from 5 s (22 atoms, 45 k-points) to 7.5 min (132 atoms, 36 k-points, cell with vacuum) on 16 vCPUs (AMD EPYC), summing to 18 min.", "r²SCAN single point (44 atoms, 4 k-points, cell with vacuum): 39 s on 4 vCPUs (AMD EPYC).", "r²SCAN single point with band energies, 3 runs (cell with vacuum): from 45 s (66 atoms, 12 k-points, bands at 20 k-points) to 4.3 min (132 atoms, 8 k-points, bands at 17 k-points) on 16 vCPUs (AMD EPYC), summing to 6.2 min.", "r²SCAN single point with band energies, 2 runs (22 atoms, bands at 1 k-point): 7 s (24 k-points) and 8 s (36 k-points) on 4 vCPUs (AMD EPYC).", "HSE06 single point with band energies (22 atoms, 36 k-points, bands at 3 k-points): 42 s on 16 vCPUs (AMD EPYC).", "HSE06 single point, 3 runs (cell with vacuum): from 47 s (44 atoms, 4 k-points) to 80 s (66 atoms, 4 k-points) on 16 vCPUs (AMD EPYC), summing to 3.2 min.", "Together these used 15 vCPU-hours.", "These runs were for 3 cuts of its faces together."]}}